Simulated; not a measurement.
{"formula": "Ag2TiO3", "space_group": "C2/c", "property": "lattice thermal conductivity", "of": {"temperature_K": 300}, "method": {"name": "harmonic phonons by finite displacements in r²SCAN", "program": "Our DFT code for the forces and phonopy 4.13 for the interpolation, with our own scripts for the force constants and sums", "known_error": "In our tests of r²SCAN, 11 of 136 crystals with a measured structure had an imaginary mode, and in 7 crystals whose lowest mode was at 20i to 73i cm⁻¹, VASP's lay within 9 cm⁻¹ of it."}, "notes": ["Wavevectors q are in the reciprocal axes of the conventional cell.", "The remaining notes are on the crystal's structure and ground state.", "r²SCAN puts Cu's and Ag's filled d levels too high, so such a compound's gap is typically 0.8 to 1.5 eV too narrow, and can close."], "caution": "Some of these results are doubtful; see the notes after them.", "structure": {"cell": {"a": 17.148, "b": 7.708, "c": 5.001, "beta": 104.95}, "sites": [["Ag", "8f", 0.0945, 0.0939, 0.0846], ["Ag", "8f", 0.2498, 0.3721, 0.2346], ["Ti", "8f", 0.0767, 0.3785, 0.6191], ["O", "4e", 0, 0.4265, 0.25], ["O", "4e", 0, 0.7653, 0.25], ["O", "8f", 0.134, 0.1945, 0.5372], ["O", "8f", 0.1352, 0.4314, 0.9892]], "relaxed_in": "r²SCAN", "starting_structure": "a measured one from the Crystallography Open Database"}, "values": {"conductivity_W_per_m_K": null}, "ground_state": {"method": "r²SCAN", "program": "our DFT code", "energy_above_hull_meV_per_atom": 9, "magnetic_order": "none"}, "notes_on_the_results": {"notes": ["No conductivity was calculated, since the Boltzmann equation needs every phonon to be real.", "There are imaginary modes at 5 of the 6 wavevectors that were calculated. The lowest calculated mode is 23i cm⁻¹ at q = (1/2, 1/2, 0). It has 90% of its kinetic energy on Ag. Ag moves furthest. So the crystal would probably distort at 0 K, unless zero-point motion prevents it. Heat can make such a structure stable, which harmonic phonons can't show."]}, "run_times": {"this_property": ["Our DFT code, r²SCAN single point, 94 runs: from 38 s (24 atoms, 72 k-points) to 13 min (48 atoms, 36 k-points) on 4 vCPUs, summing to 5.2 h.", "Our DFT code, r²SCAN single point, 55 runs: from 16 s (24 atoms, 72 k-points) to 2.8 min (48 atoms, 36 k-points) on 16 vCPUs, summing to 55 min.", "Our DFT code, r²SCAN single point, 18 runs (48 atoms, 36 k-points): 4 s each on one H100 GPU, summing to 70 s.", "Our DFT code, r²SCAN DFPT permittivity and Born charges with their ground state (24 atoms, 48 k-points, further k-points of its own for the field's response): 49 s on 16 vCPUs (AMD EPYC).", "phonopy, phonon spectrum and thermal properties from given force constants (24 atoms): 13 s on 4 vCPUs (AMD EPYC).", "phonopy, phonon density of states from given force constants (24 atoms): 5 s on 4 vCPUs (AMD EPYC).", "Together these used 36 vCPU-hours and 70 s of an H100."]}}